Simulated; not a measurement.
{"formula": "Sr3In4Bi4", "space_group": "Immm", "property": "plasma frequency and Fermi velocity", "method": {"name": "r²SCAN+rVV10", "program": "The DFT code and BoltzTraP2 26.3.1", "known_error": "In our tests on 28 metals, its plasma frequencies missed the measured ones by 13% in the median and were mostly too high, most of all in the magnets Fe and FeSn, at 1.7 and 2.6 times the measured."}, "notes": ["BoltzTraP2 interpolated the bands from 793 irreducible k-points. The sums over the Fermi surface are at 300 K, without spin–orbit coupling. The plasma frequency is Drude's, unscreened. All electrons are taken to have one mean free path λ, which isn't calculated. Correlations that make electrons heavier are left out."], "structure": {"cell": {"a": 4.6, "b": 9.783, "c": 16.175}, "sites": [["Sr", "2a", 0, 0, 0], ["Sr", "4j", 0.5, 0, 0.3845], ["In", "8l", 0, 0.2895, 0.3186], ["Bi", "4h", 0, 0.219, 0.5], ["Bi", "4i", 0, 0, 0.2178]], "relaxed_in": "r²SCAN+rVV10", "starting_structure": "a calculated one from the Alexandria database"}, "values": {"plasma_frequency_eV": 3.2, "rms_fermi_velocity_1e5_m_per_s": 7.11, "resistivity_times_mean_free_path_1e-16_ohm_m2": 36.9, "lowest_plasma_frequency_eV": 2.5, "highest_plasma_frequency_eV": 3.57, "resistivity_times_mean_free_path_along_best_axis_1e-16_ohm_m2": 30.3, "resistivity_times_mean_free_path_along_worst_axis_1e-16_ohm_m2": 57.7}, "ground_state": {"method": "r²SCAN+rVV10", "program": "dft", "energy_above_hull_meV_per_atom": 67, "magnetic_order": "none"}, "notes_on_the_results": {"notes": ["The plasma frequency is 3.57 eV along a, 3.42 along b and 2.50 along c, with a root mean square of 3.20. On their own k-mesh, these sums have 0.26 states per eV and atom at the Fermi level.", "The resistivity times λ is 30.3 × 10⁻¹⁶ Ω m² along a, 32.3 along b and 57.7 along c, with a harmonic mean of 36.9."]}, "run_times": {"this_property": ["r²SCAN+rVV10 single point with band energies, 7 runs (11 atoms, 135 k-points): from 10 s (bands at 48 k-points) to 45 s (bands at 320 k-points) on 16 vCPUs (AMD EPYC), summing to 3.5 min.", "BoltzTraP2, band interpolation and Boltzmann transport, 4 runs (11 atoms, 5 bands): from 4 s (48 irreducible k-points) to 7 s (793 irreducible k-points) on 4 vCPUs (Intel Xeon), summing to 21 s.", "Together these used 58 vCPU-minutes."]}}